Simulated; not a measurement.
{"formula": "CuPtWO6", "space_group": "Pc", "property": "relaxed structure and formation energy", "method": {"name": "r²SCAN", "program": "dft", "known_error": "On oxides and halides in our tests, it missed measured formation enthalpies by 0.07 eV per atom and volumes by 1% on average. Its competing phases and elements may have used any of our builds. Put on one zero, their energies agreed within 0.13 meV per atom in nine of ten, but about one magnetic run in fifty ended in another state."}, "notes": ["A learned potential took the relaxation's first steps, and DFT finished it. No distortion of lower symmetry was looked for, except any that an order of spins or orbitals brings, so the crystal may be unstable against one.", "The values with spin–orbit coupling rest on a further run, with no atom moved and the spins started along c. All the others leave it out.", "The hull is built from a list of measured and predicted phases of these elements, in the same method. Most of those were relaxed by a learned potential and then loosely by DFT, which in a few left the potential's cell as it was.", "In our tests the cohesive energies of 22 transition metals missed by 0.4 eV per atom on average, and a compound carries its elements' errors in proportion.", "A label such as O1 counts that element's sites, in the structure's order.", "The formation energy is relative to fcc Cu, fcc Pt, bcc W and O₂ molecules.", "Our list of phases has no other structure of this formula, so none was compared.", "r²SCAN binds monovalent Cu in oxides too weakly against divalent Cu and the metal, by about 0.1 eV for each Cu atom in our test against measurement. So it makes Cu₂O unstable against CuO and Cu, though the real one is stable.", "Its gap is called direct or indirect in the zone of the magnetic cell, which is twice as large as the crystal's primitive cell and folds its bands.", "r²SCAN can choose the wrong magnetic order, or give one to a crystal that really has none."], "caution": "Some of these results are doubtful; see the notes after them.", "values": {"formation_energy_eV_per_atom": -1.337, "energy_above_hull_meV_per_atom": 71, "cohesive_energy_eV_per_atom": 5.18, "band_gap_eV": 0.59, "gap_is_direct": true, "least_direct_gap_eV": 0.59, "density_g_per_cm3": 9.13, "volume_Å3_per_atom": 10.88, "magnetic_order": "antiferromagnetic", "kind_of_order_is_decided_in_this_method": true, "net_moment_μB_per_formula_unit": 0.0, "formation_energy_with_spin_orbit_eV_per_atom": -1.343, "band_gap_with_spin_orbit_eV": 0.57, "dimensions_of_bonding": 3, "is_polar": true, "nearest_neighbours_Å": {"W–O": 1.86, "Cu–O": 1.93, "Pt–O": 1.95}, "neighbours": {"Cu": "6 O at 1.93 to 2.23 Å [CuO₆ octahedron, uneven bonds, angles 76 to 102°]", "Pt": "6 O (1 at 1.95, 2 at 1.99 and 3 at 2.01 Å) [PtO₆ octahedron, angles 75 to 102°]", "W": "6 O at 1.86 to 2.01 Å [WO₆ octahedron, angles 79 to 99°]", "O1, O2, O3, O5 and O6": "1 W at 1.89 to 2.01 Å, 1 Cu at 1.93 to 2.13 Å and 1 Pt at 1.99 to 2.01 Å", "O4": "1 W at 1.86 Å, 1 Pt at 1.95 Å (W–O–Pt 141°) and 1 Cu at 2.23 Å"}, "shortest_distances_of_other_pairs_Å": {"Cu–W": 3.02, "Cu–Pt": 3.03, "Pt–W": 3.1}, "lowest_mixture_of_other_formulas": [{"formula": "WO3", "space_group": "Pbcn", "share_of_atoms": 0.444, "formation_energy_eV_per_atom": -2.313, "structure_is_from": "the Materials Project"}, {"formula": "PtO2", "space_group": "Pnnm", "share_of_atoms": 0.333, "formation_energy_eV_per_atom": -0.625, "structure_is_from": "the Materials Project"}, {"formula": "CuO", "space_group": "C2/c", "share_of_atoms": 0.222, "formation_energy_eV_per_atom": -0.771, "structure_is_from": "the Materials Project"}], "energy_above_that_mixture_meV_per_atom": 71}, "structure": {"cell": {"a": 4.621, "b": 4.636, "c": 10.144, "beta": 115.64}, "sites": [["Cu", "2a", 0, 0.2492, 0], ["Pt", "2a", 0.327, 0.2639, 0.3313], ["W", "2a", 0.6672, 0.2405, 0.6696], ["O", "2a", 0.0218, 0.4287, 0.8265], ["O", "2a", 0.3203, 0.0577, 0.5046], ["O", "2a", 0.3798, 0.4722, 0.172], ["O", "2a", 0.6087, 0.029, 0.8116], ["O", "2a", 0.6977, 0.4315, 0.5063], ["O", "2a", 0.9665, 0.0673, 0.164]], "relaxed_in": "r²SCAN", "before_relaxation": {"source": "a calculated one from the Alexandria database", "space_group": "P4_2nm", "cell": {"a": 4.691, "c": 9.288}, "sites": [["Cu", "2a", 0, 0, 0], ["Pt", "2a", 0, 0, 0.3323], ["W", "2a", 0, 0, 0.6703], ["O", "4c", 0.1878, 0.1878, 0.5067], ["O", "4c", 0.1987, 0.1987, 0.8228], ["O", "4c", 0.2009, 0.2009, 0.1678]]}}, "notes_on_the_results": {"notes": ["The crystal's relaxation began in space group P4_2nm with 18 atoms in the primitive cell, and didn't keep that symmetry.", "Through its 6 O, Cu shares edges with 1 Pt and 1 W, and corners with 4 Pt and 4 W. Through its 6 O, Pt shares edges with 1 Cu and 1 W, and corners with 4 Cu and 4 W. Through its 6 O, W shares edges with 1 Cu and 1 Pt, and corners with 4 Cu and 4 Pt.", "Without a U, the gap in r²SCAN of a compound with moments on an open d shell can be several times too narrow."]}, "run_times": {"relaxation_and_ground_state": ["The learned potential PET-MAD, first guess at the structure, which DFT may not use (18 atoms): 13 s on 4 vCPUs (AMD EPYC).", "r²SCAN single point, 7 runs (18 atoms): from 13 s (150 k-points, light settings) to 27 s (150 k-points, spin-polarised, light settings) on 4 vCPUs (AMD EPYC), summing to 2.5 min.", "r²SCAN single point, 18 runs (spin-polarised): from 13 s (36 atoms, 75 k-points, light settings) to 2.8 min (36 atoms, 256 k-points) on 16 vCPUs (AMD EPYC), summing to 13 min.", "r²SCAN relaxation, 4 runs (spin-polarised): from 18 s (18 atoms, 100 k-points, 5 steps) to 1.8 min (36 atoms, 60 k-points, 13 steps) on 16 vCPUs (AMD EPYC), summing to 3.0 min.", "r²SCAN single point with band energies, 3 runs (36 atoms, spin-polarised): from 38 s (45 k-points, bands at 12 k-points) to 3.2 min (256 k-points, bands at 41 k-points) on 16 vCPUs (AMD EPYC), summing to 7.0 min.", "r²SCAN+SOC single point with band energies (36 atoms, 45 k-points, bands at 12 k-points): 67 s on 16 vCPUs (AMD EPYC).", "Together these used 6.5 vCPU-hours."]}}